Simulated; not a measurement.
{"formula": "GaAs", "space_group": "F-43m", "property": "a dopant's or impurity's charge states, levels and formation energy", "of": {"defect": "interstitial Cu"}, "series": ["Guests between the atoms in GaAs (F-43m)", "Cu between the atoms in different crystals"], "results": {"r²SCAN": {"method": {"name": "r²SCAN supercell at one k-point, searched from several starting structures in PBEsol, with more supplied afterwards, corrected for its size, and set against HSE06's band edges, with the energies of the states that are stable or nearly so from a larger supercell of 128 atoms at four k-points", "program": "VASP 6.6.1 for the supercells and the alignment of the band edges, and our DFT code for the host's permittivities, gap in HSE06 and competing phases, with our own scripts for the search, the relaxations and the size correction", "known_error": "As it's run here, against 10 measured levels of interstitials (all in Si or Ge), this method was 0.08 eV off on average, or 7% of the gap (18% at worst), where guessing mid-gap is 27% off. Any that it didn't find in the gap (2) count as at its edge. That passed our mark. The tests of the method as it's run here weren't blind: the calculation, and our rules for which values count, were refined after results on those cases had been seen, though nothing was fitted to them. Formation energies were checked only for 8 interstitial 3d metals in Si, and were 0.43 eV (16%) from measured ones on average, and mostly too low.", "formation_energies": "They are VASP's, all shifted by under 0.01 eV, which is our DFT code's difference from it on single points at a charge of +1, each with its own elements. That is because VASP's PAW files here are lighter."}, "values": {"host_band_gap_in_HSE06_eV": 1.36, "stable_charges": [1, 0], "transition_levels": [{"charges": "+1/0", "rests_on": "a hydrogen-like model with r²SCAN's band mass", "above_valence_band_eV": 1.35, "below_conduction_band_eV": 0.01, "kind": "shallow donor"}], "formation_energy_with_fermi_level_at_valence_band_top_eV": {"+1": 1.0, "0": 2.35, "-1": 3.72}, "formation_energy_with_fermi_level_in_mid_gap_eV": 1.68, "growth_for_these_energies": {"favours_the_defect": "most", "chemical_potentials_from_elements_at_0_K_eV": {"Cu": 0.0}, "in_equilibrium_with": ["elemental Cu"]}}, "bader_charges": {"method": "Bader's partition of r²SCAN's density in our DFT code, on VASP's structures and spins, in units of e. They are usually much smaller than formal charges.", "by_the_cell's_charge": {"+1": {"guest": 0.21, "nearest_neighbours": [{"element": "Ga", "count": 3, "mean_charge": 0.73, "in_the_perfect_crystal": 0.77}, {"element": "As", "count": 3, "mean_charge": -0.76, "in_the_perfect_crystal": -0.77}]}}}, "second_code": {"method": "Our DFT code repeated the stable states in r²SCAN as single points on VASP's structures and spins, with its own PAW files and its own energies of the elements. It then searched each for a lower electronic state, with the spin free and the atoms held. The structures, the band edges, any change in a larger supercell and any hydrogen-like estimate are taken from the first calculation, so those aren't checked.", "formation_energy_from_the_elements_in_mid_gap": {"VASP_eV": 1.68, "dft_eV": 1.68, "difference_as_percent": 0.0}, "search_by_charge": {"+1": "It found no state more than 0.05 eV lower."}}}, "HSE06": {"method": {"name": "HSE06 supercell at one k-point, with the atoms relaxed from where r²SCAN left them after a search in PBEsol, and from the structures that were supplied afterwards, and corrected for its size, with r²SCAN's changes of energy in a larger supercell of 128 atoms at four k-points", "program": "Our DFT code, after the semilocal runs in VASP 6.6.1, with our own scripts for the search, the relaxations and the size correction", "known_error": "As it's run here, against 9 measured levels of interstitials (all in Si or Ge), this method was 0.13 eV off on average, or 12% of the gap (28% at worst), where guessing mid-gap is 26% off. Any that it didn't find in the gap (2) count as at its edge. That missed our pass mark, since it lacked over a fifth of the levels. It gave no value for 1 more. The tests of the method as it's run here weren't blind: the calculation, and our rules for which values count, were refined after results on those cases had been seen, though nothing was fitted to them."}, "values": {"host_band_gap_eV": 1.36, "stable_charges": [1, 0], "transition_levels": [{"charges": "+1/0", "rests_on": "a hydrogen-like model with r²SCAN's band mass", "above_valence_band_eV": 1.36, "below_conduction_band_eV": 0.0, "kind": "shallow donor"}]}}, "DD-RSH-CAM": {"method": {"name": "DD-RSH-CAM supercell at one k-point, with the atoms relaxed from where r²SCAN left them after a search in PBEsol, and also from where the other hybrid did, and from the structures that were supplied afterwards, and corrected for its size, with r²SCAN's changes of energy in a larger supercell of 128 atoms at four k-points", "program": "Our DFT code, after the semilocal runs in VASP 6.6.1, with our own scripts for the search, the relaxations and the size correction", "known_error": "As it's run here, against 9 measured levels of interstitials (all in Si or Ge), this method was 0.23 eV off on average, or 20% of the gap (54% at worst), and mostly too high, where guessing mid-gap is 26% off. Any that it didn't find in the gap (2) count as at its edge. That missed our pass mark, since it lacked over a fifth of the levels. It gave no value for 1 more. The tests of the method as it's run here weren't blind: the calculation, and our rules for which values count, were refined after results on those cases had been seen, though nothing was fitted to them."}, "values": {"host_band_gap_eV": 1.57, "stable_charges": [1, 0], "transition_levels": [{"charges": "+1/0", "rests_on": "a hydrogen-like model with r²SCAN's band mass", "above_valence_band_eV": 1.57, "below_conduction_band_eV": 0.0, "kind": "shallow donor"}]}}}, "agreement": "The functionals r²SCAN, HSE06 and DD-RSH-CAM agree that this defect can turn positive (a donor level), and that it is stable at a charge of +1 and 0. A level counts here however deep it is, and needn't dope the crystal. The one level that can be compared is (+1/0): r²SCAN, HSE06 and DD-RSH-CAM make it shallow by the same hydrogen-like model, and differ by 1% of the gap. These results aren't independent: they share the structures that were supplied, the hybrids otherwise start from r²SCAN's structures and spins, or from each other's, and try no other charge, and r²SCAN takes HSE06's band edges.", "formation_energy_from_the_elements_in_mid_gap": {"about": "The guest comes from its element at 0 K, and any atom that it replaces returns to its own, so no compound limits their chemical potentials. The Fermi level is in the middle of HSE06's gap, and each method has its own lowest charge there. The elements have r²SCAN's structures and magnetic orders in each method, but for weak moments and moves worth under 0.05 eV, and any change that r²SCAN found in a larger supercell is added in each. Unless it's noted otherwise, the r²SCAN and rev-vdW-DF2 values are VASP's, shifted by our DFT code's difference from it on single points in r²SCAN. The HSE06 value comes from the same code and supercells as its levels, with no dispersion forces. The rev-vdW-DF2 value comes from single points in VASP on r²SCAN's structures and spins, at each charge within 0.5 eV of the lowest in r²SCAN. HSE06's and rev-vdW-DF2's formation energies haven't been checked against measurements.", "r²SCAN": {"program": "VASP, shifted towards our DFT code", "charge": 1, "energy_eV": 1.68}, "HSE06": {"program": "our DFT code", "charge": 1, "energy_eV": 1.46, "by_charge_with_fermi_level_at_valence_band_top_eV": {"+1": 0.78}}, "rev-vdW-DF2": {"program": "VASP, shifted towards our DFT code", "charge": 1, "energy_eV": 1.67}, "agreement": {"on_the_sign": "they agree", "spread_eV": 0.22, "spread_as_percent_of_the_mean_size": 14}}, "explaining_quantities": {"about": "These are for the first supercell, and the charges that came out stable, except those whose energy is only an estimate. Each functional relaxes from the last one's structure, and stops once it's predicted to gain under 8 meV more (16 in r²SCAN, after its first step), so distances may be a few hundredths of an Å off its own minimum, or still the last one's. One k-point can split bonds that should be equal, by as much as 6% for a soft centre in a narrow gap, and so a splitting of that size doesn't show a real distortion. A guest's move off its site may be false too. Orbitals are Kohn–Sham ones at the supercell's one k-point, which misses the band edges, and count from that functional's own valence-band top with no correction for the cell's charge, so they aren't transition levels. The nearest atoms needn't all be bonded.", "host_band_edges_on_r²SCAN's_structure_with_the_mean_potentials_aligned": {"r²SCAN": {"valence_band_top_eV": 0.0, "conduction_band_bottom_eV": 0.93}, "HSE06": {"valence_band_top_eV": -0.17, "conduction_band_bottom_eV": 1.19}}, "host_static_permittivity_in_r²SCAN_principal_values": [13.6, 13.6, 13.6], "r²SCAN": {"moments_and_shares": "within VASP's atomic spheres", "by_charge": {"+1": {"no_atom_moved_in_this_functional": true, "nearest_atoms_Å": {"As": [2.4, 2.41, 2.41], "Ga": [2.5, 2.52, 2.52]}, "largest_move_of_a_host_atom_Å": 0.12, "the_cell's_moment_μB": 0, "highest_filled_orbital": {"eV": -0.14, "percent_on_the_guest": 2}, "lowest_empty_orbital": {"eV": 1.73, "percent_on_the_guest": 7}}}}, "HSE06": {"moments_and_shares": "Hirshfeld's and Voronoi's, in our DFT code", "by_charge": {"+1": {"no_atom_moved_in_this_functional": true, "nearest_atoms_Å": {"As": [2.4, 2.41, 2.41], "Ga": [2.5, 2.52, 2.52]}, "largest_move_of_a_host_atom_Å": 0.12, "the_cell's_moment_μB": 0, "highest_filled_orbital": {"eV": -0.21, "percent_on_the_guest": 1}, "lowest_empty_orbital": {"eV": 2.17, "percent_on_the_guest": 8}}}}, "DD-RSH-CAM": {"moments_and_shares": "Hirshfeld's and Voronoi's, in our DFT code", "by_charge": {"+1": {"nearest_atoms_Å": {"As": [2.41, 2.41, 2.42], "Ga": [2.51, 2.53, 2.54]}, "largest_move_of_a_host_atom_Å": 0.13, "the_cell's_moment_μB": 0, "highest_filled_orbital": {"eV": -0.19, "percent_on_the_guest": 1}, "lowest_empty_orbital": {"eV": 2.24, "percent_on_the_guest": 8}}}}}, "structure": {"host": {"relaxed_in": "r²SCAN", "relaxed_by": "our DFT code", "cell": {"a": 5.668}, "sites": [["Ga", "4a", 0, 0, 0], ["As", "4c", 0.25, 0.25, 0.25]], "starting_structure": "a measured one from the Crystallography Open Database"}, "defect_in_r²SCAN": {"supercell_vectors_Å": [[-8.502, 0.0, 8.502], [0.0, 8.502, 8.502], [-8.502, 8.502, 0.0]], "the_16_nearest_atoms_from_the_guest_by_charge_Å": {"+1": [["As", -2.07, -0.85, -0.87], ["As", 0.87, 2.07, -0.87], ["As", 0.88, -0.86, 2.08], ["Ga", -0.61, -2.34, 0.62], ["Ga", 2.36, 0.63, 0.62], ["Ga", -0.62, 0.63, -2.36], ["As", -1.96, 1.97, 1.97], ["Ga", -0.58, 0.59, 3.44], ["Ga", -0.58, 3.45, 0.57], ["Ga", -3.44, 0.6, 0.57], ["Ga", 2.22, -2.22, -2.23], ["As", 0.83, -3.67, -0.83], ["As", 3.68, -0.83, -0.82], ["As", 0.82, -0.82, -3.69], ["As", -2.04, -3.67, 2.04], ["As", 3.69, 2.05, 2.04]]}}}, "notes": {"on all the methods": ["Charges from +3 to −3 were calculated, in a supercell of 54 atoms whose images lie 12.0 Å apart. There, at one mean-value k-point, away from Γ, VASP relaxed 46 defect structures with PBEsol, and then, with r²SCAN, the best at each charge that the defect held. A relaxation stops, often at its first step in the second functional, once it is predicted to gain under 4 meV more in the first or 8 meV in the second (16 after its first step), and that gain is counted. One that runs out of steps may have up to 50 meV left. The size correction (after Kumagai and Oba) uses a static permittivity of 13.6. Of the structures in PBEsol, 24 began from random places, at charges of +1 and 0, and four of these came to no usable end. Where PBEsol left other forms near the best there, the lowest few were relaxed in r²SCAN too. Last, four in PBEsol began from the best structure of a nearby charge. That stage found no clearly lower state that is counted. Since the first supercell's size can decide between close structures, one more of them, at a charge of +1, was relaxed in r²SCAN in a larger one too. No clearly lower state came of that. After all that, one more structure was supplied, since other runs of ours suggested a lower state or a further stable charge. At −1 there was one from a separate search of ours for the same defect, in r²SCAN and HSE06, whose moves of the atoms were copied from a wider supercell. That one was relaxed in r²SCAN in the first supercell and, if it was sound there, in the larger one, which decides. That lowered r²SCAN's own state by 0.69 eV at −1. No such find was supplied at other charges, whose changes in the larger supercell stay as they were.", "But for what was supplied, only its likeliest places and some random ones were calculated, so a lower one may have been missed.", "A guest that takes a host atom's site, and leaves that atom between the others, can count as this defect too, but the search often misses such forms. The values aren't compared with those of the two as separate defects, which may cost less.", "Only the nearest neighbours are listed, so longer bonds may be left out.", "Every value leaves out spin–orbit coupling, which in r²SCAN narrows the host's gap by 0.11 eV (11%).", "The host was relaxed with its symmetry kept. On a coarser k-mesh that both codes took, VASP's gap with the supercell's PAW files differs from our DFT code's in HSE06 by −0.016 eV (−1.2%), and in DD-RSH-CAM by −0.075 eV (−4.7%). The conduction-band bottom is set by our DFT code's gap, so depths below it from VASP's cells would change by as much against VASP's own.", "DD-RSH-CAM's share of exact exchange comes from the electronic permittivity in r²SCAN, and wasn't made self-consistent. Fitted to the screening in the random-phase approximation on r²SCAN's bands, its inverse range is 1.20 Å⁻¹.", "The search can still miss a lower structure. In 91 settled defects of a random sample, twelve further random starting structures at each charge that they held lowered the least energy at some Fermi level by over 0.1 eV in 11, in r²SCAN's first supercell. The median of those falls was 0.4 eV (17% of the gap), and the largest 1.9 eV. Counting unstable charges too, 27 of 424 states fell by over 0.1 eV. This record's values include no such further random structures.", "To scale any error here, 0.1 eV is 7.4% of this crystal's gap in HSE06. The tests and other runs of ours that the methods' notes cite mostly used earlier builds of the programs."], "on r²SCAN": ["Aligned by the mean electrostatic potential, HSE06's valence-band top lies 0.17 eV below r²SCAN's, and its conduction-band bottom 0.25 eV above r²SCAN's, whose gap is 0.93 eV with the supercell's settings. Unless it is said below, a deep level stays put while those edges move, so its depth changes by that edge's shift.", "With r²SCAN, VASP also relaxed the states that are stable or nearly so in a larger supercell, of 128 atoms whose images lie 16.0 Å apart, and corrected them likewise. That changed their energies by +0.06 eV at +1 and −0.01 eV at −1. In that cell they and the perfect crystal were last relaxed with four k-points in place of one, which by itself changed their energies by up to 0.03 eV. The results include those changes, while the structures are the first cell's. Any other charge takes the change of the nearest one that was repeated. Counting from the valence-band top, the first cell alone gave (+1/0) shallow, under 0.01 eV from the conduction-band bottom by a hydrogen-like model.", "The level (+1/0) is shallow: no deeper state of its electron was found by a search that began in PBEsol, and a hydrogen-like model with a calculated band mass of 0.072 free-electron masses binds it by under 0.01 eV. No negative state was found to be stable in the gap (though the crossing (+1/−1) lies only 0.01 eV inside the conduction band).", "At a charge of +1, it has 3 As at 2.41 Å and 3 Ga at 2.51 Å.", "At a charge of −1 it or the atoms near it can rearrange, but the best such structure that was found misses being stable by 0.02 eV where it comes nearest: it has 4 As at 2.28 to 2.51 Å and 1 Ga at 2.31 Å, and one Ga atom has moved 2.1 Å away from it.", "Where Cu has a partly filled d or f shell, its levels are less sure, since r²SCAN misplaces such a shell.", "With the Fermi level at the valence-band top, the formation energy is 6.88 eV at a charge of −2. By these runs that charge is never stable, and in a larger cell the defect may not keep it.", "The chemical potentials rest on energies at 0 K in r²SCAN, by our DFT code, of the elements, the host and any competing phases, each relaxed within its symmetry and searched for lower magnetic states in small cells. Those phases were picked from lists of known and predicted crystals by earlier calculations and learned potentials' estimates, so one may have been missed. Unmeasured cells that seem to be only the host with a little of the guest weren't counted."], "on HSE06": ["Our DFT code then relaxed the perfect cell and six of the defect's structures in HSE06, on the same lattice. The perfect cell's atoms hardly moved. The valence-band top is the perfect cell's highest level, moved by HSE06's step from its k-point to the true top, and the gap of 1.4 eV is HSE06's by our DFT code.", "At each structure's end our DFT code searched for a lower electronic state, with the net spin free. The atoms were held in that search, so it can miss a state that is lower only once they have moved. For the states that count it found none more than 0.03 eV lower.", "Last, this hybrid relaxed the defect straight from each supplied structure. At −1 that gave the state that counts, whose gain on relaxing is from there.", "With r²SCAN, VASP also relaxed the states that are stable or nearly so in a larger supercell, of 128 atoms whose images lie 16.0 Å apart, and corrected them likewise. That changed their energies by +0.06 eV at +1 and −0.01 eV at −1. In that cell they and the perfect crystal were last relaxed with four k-points in place of one, which by itself changed their energies by up to 0.03 eV. HSE06 wasn't run in that cell, and its energies at those charges are given the same changes. Any other charge takes the change of the nearest one that was repeated.", "As the Fermi level rises through the gap, the defect's charge goes from +1 to 0. (+1/0) is shallow: no deeper state of its electron was found, and a hydrogen-like model with a calculated band mass of 0.072 free-electron masses binds it by under 0.01 eV. No negative state was found to be stable in the gap (though the crossing (+1/−1) lies only 0.12 eV inside the conduction band).", "Counting from the valence-band top, the study from r²SCAN's energies, in the same gap, has (+1/0) shallow, under 0.01 eV from the conduction-band bottom by a hydrogen-like model.", "At a charge of +1, it has 3 As at 2.41 Å and 3 Ga at 2.51 Å.", "At a charge of −1 it can rearrange, but the best such structure that was found misses being stable by 0.24 eV where it comes nearest: it has 4 As at 2.28 to 2.52 Å and 1 Ga at 2.32 Å, and one Ga atom has moved 2.1 Å away from it.", "The defect's own relaxation in HSE06 gained 0.00 eV at +1, 0.01 eV at 0, 0.02 eV at −1 and 0.01 eV at −2.", "Where Cu has a partly filled d or f shell, its levels are less sure, since its starting structures and spins come mostly from semilocal functionals, and a hybrid too can misplace such a shell.", "These further numbers aren't settled. Another state at a charge of 0 isn't counted, since a carrier has a wide orbital, which in so small a cell gains too much by exchange with itself. If it is counted, then by HSE06's own states, at +1, 0, −1 and −2, (+1/0) lies 0.31 eV inside the conduction band. The energy of so spread an electron depends on the cell. At its one k-point, the perfect crystal's lowest empty level lies 0.95 eV above the conduction-band bottom, and the electron gains up to 0.11 eV by exchange with itself.", "A shallow level's depth isn't the hybrid's own, since the model takes the mass and permittivity that the study in r²SCAN used."], "on DD-RSH-CAM": ["Our DFT code then relaxed the perfect cell and seven of the defect's structures in DD-RSH-CAM, on the same lattice. The perfect cell's atoms hardly moved. The valence-band top is the perfect cell's highest level, moved by DD-RSH-CAM's step from its k-point to the true top, and the gap of 1.6 eV is DD-RSH-CAM's by our DFT code. DD-RSH-CAM's share of exact exchange falls from 100% at short range to 9% at long range, which is the inverse of the crystal's electronic permittivity, and is half way between at 0.4 Å.", "At each structure's end our DFT code searched for a lower electronic state, with the net spin free. The atoms were held in that search, so it can miss a state that is lower only once they have moved. For the states that count it found none more than 0.03 eV lower.", "At a charge of 0 the defect was also relaxed from the structure and spin that it has in HSE06, which gave no clearly lower state that it holds tightly. Last, this hybrid relaxed the defect straight from each supplied structure. At −1 that gave the state that counts, whose gain on relaxing is from there.", "With r²SCAN, VASP also relaxed the states that are stable or nearly so in a larger supercell, of 128 atoms whose images lie 16.0 Å apart, and corrected them likewise. That changed their energies by +0.06 eV at +1 and −0.01 eV at −1. In that cell they and the perfect crystal were last relaxed with four k-points in place of one, which by itself changed their energies by up to 0.03 eV. DD-RSH-CAM wasn't run in that cell, and its energies at those charges are given the same changes. Any other charge takes the change of the nearest one that was repeated.", "As the Fermi level rises through the gap, the defect's charge goes from +1 to 0. (+1/0) is shallow: no deeper state of its electron was found, and a hydrogen-like model with a calculated band mass of 0.072 free-electron masses binds it by under 0.01 eV. No negative state was found to be stable in the gap (though −1 misses by only 0.01 eV).", "Counting from the valence-band top, the study from r²SCAN's energies, in HSE06's gap of 1.4 eV, has (+1/0) shallow, under 0.01 eV from the conduction-band bottom by a hydrogen-like model.", "At a charge of +1, it has 3 As at 2.42 Å and 3 Ga at 2.53 Å.", "At a charge of −1 it can rearrange, but the best such structure that was found misses being stable by 0.01 eV where it comes nearest: it has 4 As at 2.29 to 2.54 Å and 1 Ga at 2.33 Å, and one Ga atom has moved 2.1 Å away from it.", "The defect's own relaxation in DD-RSH-CAM gained 0.01 eV at +1, 0.01 eV at 0, 0.04 eV at −1 and 0.03 eV at −2.", "Where Cu has a partly filled d or f shell, its levels are less sure, since its starting structures and spins come mostly from semilocal functionals, and a hybrid too can misplace such a shell.", "A shallow level's depth isn't the hybrid's own, since the model takes the mass and permittivity that the study in r²SCAN used."]}, "run_times": ["HSE06 single point, with a search for lower states, in our DFT code (54 atoms): 16 s on one H200.", "HSE06 relaxation, with a search for lower states, in our DFT code, 2 runs (54 to 55 atoms): 11 to 16 s each on one H100.", "HSE06 band edges of the host in our DFT code (2 atoms): 6 s on 16 vCPUs (AMD EPYC).", "HSE06 relaxation, with a search for lower states, in our DFT code, 5 runs (55 atoms): 12 to 43 s each on one H200.", "DD-RSH-CAM single point, with a search for lower states, in our DFT code (54 atoms): 31 s on one H100.", "DD-RSH-CAM relaxation, with a search for lower states, in our DFT code, 7 runs (54 to 55 atoms): 18 to 38 s each on one H200.", "DD-RSH-CAM band edges of the host in our DFT code (2 atoms): 7 s on 16 vCPUs (AMD EPYC).", "DD-RSH-CAM relaxation, with a search for lower states, in our DFT code (55 atoms): 29 s on one H100.", "HSE06 single point of a reference in our DFT code (1 atoms): 14 s on 8 vCPUs (AMD EPYC).", "r²SCAN single point, with a search for lower states, in our DFT code, 2 runs (54 to 55 atoms): 35 to 110 s each on 8 vCPUs (AMD EPYC, Intel Xeon).", "r²SCAN single point of a reference in our DFT code (1 atoms): 4 s on 8 vCPUs (AMD EPYC)."]}